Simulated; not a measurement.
{"conductor": "CoSi2 (fluorite)", "boundary": "Σ5 (310)[001] symmetric tilt boundary", "disorientation_deg": 36.9, "guest": "P in place of Si", "series": ["The resistance that guests add to the Σ5 (310)[001] symmetric tilt boundary of CoSi2 (fluorite)", "The resistance that P adds to conductors' grain boundaries"], "method": "Landauer transmission at zero bias between two semi-infinite perfect crystals, from plane-wave PAW DFT in our DFT code, in r²SCAN, PBEsol and LAK (the meta-GGA of Lebeda, Aschebrock and Kümmel), all on one structure. The junction's potential comes from a slab of 357 atoms, with about 15 Å or more of each crystal, k-points that span 38 Å or more, a Gaussian smearing of 0.1 eV and no search for lower electronic states. Each crystal's potential comes from a bulk run of its own. The plane waves fade out smoothly around 510 eV in r²SCAN, 390 eV in PBEsol and 570 eV in LAK. The conductance per area, G, is averaged over the electrons' energies at 300 K, with the atoms at rest, and is summed over 325 inequivalent k-points in r²SCAN, which the program refined. With G₁ and G₂ the perfect crystals' ballistic conductances, the specific resistance is 1/G − (1/G₁ + 1/G₂)/2, a formula that takes the arriving electrons' directions to be randomised. 1 fΩ m² is 10⁻¹⁵ Ω m². Those sizes and methods are of the cell with 1.12 guests per nm². The clean boundary has the same cutoffs, in its own repeat.", "structure_found_by": "The clean boundary is flat, ordered and at 0 K. 6,984 trials on interatomic potentials, ranked by the learned potential PET-MAD, proposed its forms, at the crystal's own composition. r²SCAN relaxed the best in a periodic bicrystal, whose boundaries are about 12 Å apart, and this is the lowest that ended soundly, or the simplest that ties with it. It was then set between two perfect crystals at r²SCAN's lattice, which were held at the offset of that bicrystal's grains, and r²SCAN relaxed the 19 Å between them again, in a slab with about 7 Å or more of each. At 1.12 guests per nm², a learned potential proposed the guest's sites, r²SCAN relaxed 7 of them, and the lowest sound one was taken. Every cell was relaxed as a bicrystal with guests at one of its two boundaries, whose grains could part and slide, and then between perfect crystals as the clean one was. The guests are an ordered array, and not a random one. The dilute guest had no moment over 0.1 μB, so no cell has spin.", "tests": "On 15 ordered grain boundaries in 11 conductors, 25 Å of each crystal in the slab changed the resistance by at most 0.5%. Relaxing a region about 10 Å thicker around each of those boundaries changed its resistance by at most 2%. As a second code, SIESTA with TBtrans repeated 200 of our smaller ordered boundaries in PBEsol, on the same structures and by the same formula. Of those, 95 had a guest, and 183 were drawn at random. It gave no result on 2 more. Our DFT code's whole resistance differed from SIESTA's by a median 1.3%, and by at most 20%. In seven null tests, in which the guest was the host's own atom in a shaken supercell, the resistance came within 1.5% of the clean boundary's, and our margin for a real change is twice that. Without the refined run, what the guests add in the main method moved by a median 0.2% of the clean boundary's resistance, and by at most 3%, in 51 cells of 19 cases. A null test at copper's coherent twin was then 3.6% off, so without that run the margin is 7% at a boundary that reflects under a tenth.", "lab_check": "We found no usable measurement of what a known amount of an impurity adds to a boundary's resistance. On elemental metals' clean boundaries this method missed its lab check, as in earlier studies, since real polycrystals resisted up to several times as much.", "doubts": ["Some of these results are doubtful; see the notes after them."], "the_dilute_site": {"about": "In r²SCAN, PBEsol and RPBE, on r²SCAN's structures, scaled to each method's lattice, at a fixed length and at 0 K. A negative energy favours the boundary over the guest's lowest such site in the bulk. In 20 tests, twice the area moved such an energy by about 0.04 eV on average (3 to 6% of the mean size), and by 0.2 eV at most. The lab check above isn't of these energies.", "sort": "in place of Si", "distance_from_the_boundary's_plane_A": 1.05, "segregation_energy_eV": {"r²SCAN": -0.59, "PBEsol": -0.55, "RPBE": -0.56}}, "by_coverage": [{"guests_per_nm2": 1.12, "guests'_spacing_along_their_rows_and_between_those_A": [8.4, 10.6], "doubts": ["Some of these results are doubtful; see the notes after them."], "results": {"r²SCAN": {"specific_resistance_fOhm_m2": 2.45, "conductance_per_fOhm_m2": 0.2697, "perfect_crystal's_ballistic_conductance_per_fOhm_m2": 0.796, "percent_of_channels_reflected": 66.1, "program's_estimate_of_the_k_sum's_error_in_the_conductance_percent": 0.8}, "PBEsol": {"specific_resistance_fOhm_m2": 2.31, "conductance_per_fOhm_m2": 0.2819, "perfect_crystal's_ballistic_conductance_per_fOhm_m2": 0.808, "percent_of_channels_reflected": 65.1, "program's_estimate_of_the_k_sum's_error_in_the_conductance_percent": 0.8}, "LAK": {"specific_resistance_fOhm_m2": 2.59, "conductance_per_fOhm_m2": 0.259, "perfect_crystal's_ballistic_conductance_per_fOhm_m2": 0.787, "percent_of_channels_reflected": 67.1, "program's_estimate_of_the_k_sum's_error_in_the_conductance_percent": 0.9}}, "clean_boundary's_specific_resistance_fOhm_m2": {"r²SCAN": 2.35, "PBEsol": 2.23, "LAK": 2.47}, "added_resistance_fOhm_m2": {"r²SCAN": 0.1, "PBEsol": 0.08, "LAK": 0.12}, "added_as_percent_of_the_clean": {"r²SCAN": 4, "PBEsol": 4, "LAK": 5}, "agreement": "All 3 methods with a value have it raise the resistance, by 4% to 5%.", "in_r²SCAN": {"guest's_neighbours_within_1.25_times_its_shortest_bonds_A": {"Co": [2.16], "Si": [2.34, 2.37, 2.42, 2.48, 2.77]}, "widening_over_the_clean_boundary_A": -0.02, "grains'_slide_from_the_start_A": 0.02, "largest_change_in_a_distance_under_3.5_A_from_the_start_A": 0.01, "guest's_Bader_charge_e": -1.26}, "notes_on_the_results": {"doubts": ["In r²SCAN and PBEsol and LAK this cell or the clean one lacks the second, refined self-consistent run, so their difference is less sure."]}}], "the_boundary": {"about": "In r²SCAN, for the clean boundary in the periodic bicrystal. A bond joins unlike atoms within 2.88 Å. An atom is disturbed if its neighbours lie, as a root mean square, over a tenth of the shortest bond from their places in either grain.", "lattice_constants_A": [5.316, 5.316, 5.316], "energy_J_m2": 1.29, "excess_volume_A3_per_A2": 0.22, "repeat's_area_A2": 89.4, "the_boundary's_plane_is": "no mirror or glide plane", "disturbed_atoms_per_nm2": 56.0, "net_bonds_missing_per_nm2": 7.8, "shortest_distances_A": {"bicrystal": {"Co–Co": 2.49, "Co–Si": 2.18, "Si–Si": 2.38}, "bulk": {"Co–Co": 3.76, "Co–Si": 2.3, "Si–Si": 2.66}}}, "structure_at_1.12_guests_per_nm2": {"guest's_place_among_the_atoms_between_counted_from_0": 75, "repeat_in_the_plane_A": [[10.6311, 0.0, 0.0], [0.0, 8.4046, 0.0]], "lower_crystal": {"fills_the_heights_below_A": 2.402, "vectors_A": [[-5.3155, 0.0, 0.0], [0.0, -8.4046, 0.0], [2.6578, -2.5214, 0.8405]], "atoms_A": [["Co", 5.306, 0.142, 6.184], ["Si", 6.635, -0.698, 7.865], ["Si", 9.293, -2.379, 11.226]]}, "atoms_between_A": [["Si", 3.98, 6.025, 2.825], ["Si", 9.29, 6.028, 2.822], ["Si", 1.321, 6.028, 2.823], ["Si", 6.633, 6.026, 2.826], ["Co", 5.307, 1.824, 2.822], ["Co", -0.01, 1.825, 2.821], ["Si", 6.636, 3.502, 3.666], ["Si", 1.325, 3.501, 3.665], ["Si", 3.978, 3.503, 3.664], ["Si", 9.288, 3.502, 3.666], ["Co", 7.958, 7.712, 3.659], ["Co", 2.653, 7.71, 3.666], ["Si", 9.282, 0.991, 4.495], ["Si", 3.987, 0.98, 4.507], ["Si", 6.627, 0.981, 4.513], ["Si", 1.325, 0.988, 4.497], ["Co", -0.011, 5.184, 4.499], ["Co", 5.308, 5.184, 4.507], ["Si", 1.318, 6.868, 5.333], ["Si", 6.627, 6.875, 5.34], ["Si", 9.293, 6.873, 5.325], ["Si", 3.987, 6.87, 5.342], ["Co", 2.66, 2.657, 5.352], ["Co", 7.954, 2.659, 5.357], ["Si", 1.332, 4.351, 6.164], ["Si", 9.289, 4.349, 6.177], ["Co", -0.017, 0.157, 6.167], ["Co", 5.306, 0.153, 6.215], ["Si", 3.988, 4.338, 6.188], ["Si", 6.635, 4.348, 6.19], ["Co", 2.659, 6.027, 7.017], ["Co", 7.965, 6.047, 7.009], ["Si", 1.321, 1.827, 7.03], ["Si", 9.284, 1.832, 7.047], ["Si", 3.96, 1.818, 7.06], ["Si", 6.649, 1.828, 7.077], ["Si", 1.324, 7.709, 7.801], ["Si", 9.274, 7.739, 7.833], ["Co", 0.011, 3.526, 7.853], ["Si", 3.986, 7.695, 7.882], ["Si", 6.623, 7.696, 7.891], ["Co", 5.315, 3.513, 7.904], ["Si", 9.346, 5.259, 8.649], ["Si", 1.305, 5.237, 8.679], ["Si", 6.69, 5.172, 8.684], ["Si", 3.947, 5.169, 8.696], ["Co", 2.589, 0.94, 8.762], ["Co", 7.972, 0.965, 8.783], ["Si", 3.895, 2.702, 9.478], ["Si", 9.324, 2.656, 9.514], ["Co", 0.004, 7.048, 9.545], ["Si", 1.288, 2.674, 9.556], ["Co", 5.312, 6.79, 9.621], ["Si", 6.675, 2.75, 9.634], ["Si", 3.976, 0.095, 10.345], ["Co", 8.151, 4.393, 10.345], ["Si", 6.597, 0.092, 10.374], ["Co", 2.568, 4.365, 10.428], ["Si", 9.272, 0.278, 10.592], ["Si", 1.293, 0.285, 10.601], ["Si", 1.386, 6.224, 11.094], ["Si", 9.216, 6.242, 11.096], ["Co", 5.183, 1.853, 11.127], ["Si", 3.905, 6.067, 11.171], ["Si", 6.686, 5.887, 11.177], ["Co", 10.566, 2.072, 11.4], ["Co", 0.017, 4.68, 11.947], ["Si", 4.252, 3.779, 12.208], ["Co", 6.584, 3.631, 12.228], ["Si", 1.778, 3.158, 12.299], ["Si", 8.819, 3.302, 12.335], ["Si", 3.384, 1.271, 12.383], ["Si", 6.985, 1.351, 12.4], ["Co", 7.902, 7.636, 12.432], ["Co", 2.618, 7.572, 12.47], ["P", 10.587, 1.429, 13.459], ["Si", 1.326, 5.719, 13.536], ["Si", 9.335, 5.76, 13.538], ["Si", 6.699, 5.728, 13.551], ["Si", 3.906, 5.91, 13.575], ["Co", 5.174, 1.897, 13.617], ["Co", 2.772, 4.011, 14.235], ["Si", 9.197, 8.175, 14.34], ["Co", 8.02, 4.086, 14.356], ["Si", 1.41, 8.195, 14.36], ["Si", 6.586, 8.374, 14.364], ["Si", 4.003, 8.384, 14.38], ["Co", 5.319, 6.636, 15.114], ["Co", 0.022, 6.592, 15.179], ["Si", 1.388, 2.431, 15.214], ["Si", 9.273, 2.435, 15.23], ["Si", 6.658, 2.458, 15.268], ["Si", 3.961, 2.42, 15.397], ["Si", 1.379, 4.908, 16.008], ["Co", 7.983, 0.713, 16.019], ["Si", 4.011, 4.94, 16.048], ["Si", 9.306, 4.923, 16.05], ["Si", 6.658, 4.951, 16.056], ["Co", 2.63, 0.705, 16.065], ["Co", 0.033, 3.235, 16.84], ["Si", 9.326, 7.449, 16.883], ["Si", 6.641, 7.441, 16.882], ["Si", 4.005, 7.447, 16.886], ["Si", 1.311, 7.433, 16.905], ["Co", 5.332, 3.281, 16.953], ["Co", 2.666, 5.762, 17.702], ["Si", 9.31, 1.566, 17.722], ["Si", 6.663, 1.565, 17.727], ["Co", 7.989, 5.778, 17.723], ["Si", 1.332, 1.561, 17.753], ["Si", 3.989, 1.558, 17.765], ["Si", 9.327, 4.079, 18.551], ["Si", 1.332, 4.084, 18.562], ["Co", -0.001, 8.296, 18.577], ["Co", 5.326, 8.286, 18.567], ["Si", 6.68, 4.104, 18.597], ["Si", 3.981, 4.098, 18.6], ["Si", 3.99, 6.605, 19.408], ["Si", 9.313, 6.602, 19.414], ["Si", 6.657, 6.608, 19.416], ["Si", 1.337, 6.6, 19.404], ["Co", 2.66, 2.408, 19.427], ["Co", 7.991, 2.404, 19.413], ["Si", 1.339, 0.718, 20.265], ["Si", 6.657, 0.719, 20.256], ["Si", 3.995, 0.717, 20.263], ["Si", 9.306, 0.72, 20.265], ["Co", 0.009, 4.919, 20.248], ["Co", 5.326, 4.929, 20.259], ["Si", 9.314, 3.241, 21.099], ["Si", 3.998, 3.244, 21.106], ["Si", 1.333, 3.242, 21.106], ["Si", 6.656, 3.242, 21.1], ["Co", 7.985, 7.441, 21.098], ["Co", 2.665, 7.439, 21.093], ["Si", 6.654, 5.764, 21.939], ["Si", 1.335, 5.761, 21.932], ["Si", 9.313, 5.76, 21.934], ["Si", 3.996, 5.763, 21.938], ["Co", 5.326, 1.561, 21.938], ["Co", 0.008, 1.559, 21.944]], "upper_crystal": {"fills_the_heights_above_A": 22.359, "vectors_A": [[5.3155, 0.0, 0.0], [0.0, 8.4046, 0.0], [-2.6578, 2.5214, 0.8405]], "atoms_A": [["Co", 5.324, 8.284, 18.577], ["Si", 3.995, 9.124, 20.258], ["Si", 1.338, 10.805, 23.62]]}}, "notes_on_the_results": {"doubts": ["Few or none of the search's random starts led straight to this form, so a lower one may well exist."]}, "run_times": ["r²SCAN relaxation between two leads, in our DFT code (231 atoms): 19 s on one H200.", "r²SCAN relaxation of a bicrystal and its third vector, in our DFT code (174 atoms): 19 s on one H100.", "r²SCAN relaxation of a bicrystal and its third vector, in our DFT code (174 atoms): 60 s on 32 vCPUs (AMD EPYC).", "r²SCAN relaxation between two leads, in our DFT code (237 atoms): 20 s on one H100.", "r²SCAN transmission in our DFT code, 2 runs (351 to 357 atoms): 385 to 470 s each on one H100.", "PBEsol transmission in our DFT code, 2 runs (351 to 357 atoms): 323 to 338 s each on one H100.", "LAK transmission in our DFT code, 2 runs (351 to 357 atoms): 463 to 471 s each on one H100."]}